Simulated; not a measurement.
{"formula": "EuGdCuS3", "space_group": "Cmcm", "property": "Mössbauer parameters", "of": {"nucleus": "151Eu"}, "method": {"name": "r²SCAN", "program": "dft", "known_error": "In our tests its isomer shifts missed 26 measured ones by 1.3 mm/s on average, of a range of 14."}, "notes": ["The parameters are for atoms at rest. Velocities are for the γ ray of 21.54 keV. The coupling is eQVzz, for the ground level's tabulated quadrupole moment Q of +903 mb (Stone, IAEA, INDC(NDS)-0833, 2021).", "The isomer shift is against EuF₃, from the density at the nucleus by a straight line that is fitted to the measured shifts of 26 sites. It spreads the shifts of Eu(II) about half as widely again as they are measured. For Eu(III) it has held only in oxides and a fluoride. Beside Cl and Br, r²SCAN left that ion partly divalent, and its shift 4 mm/s too low. We haven't compared this nucleus's calculated couplings with measured ones.", "Spin–orbit coupling is left out, which can move the gradients at and beside Eu and Gd. In our tests it moved some heavy elements' by next to nothing, and Bi's in Bi₂Se₃ by over half.", "The gradients are those of the magnetic state, whose order, uneven filling of the orbitals or slight distortion can give a site a gradient or an asymmetry that the structure's symmetry forbids.", "The remaining notes are on the crystal's structure and ground state.", "r²SCAN can make the volume of a compound of divalent Eu 5% too small.", "r²SCAN puts europium's filled 4f states too high, so the real gap may be much wider than r²SCAN's.", "r²SCAN can choose the wrong magnetic order, or give one to a crystal that really has none."], "structure": {"cell": {"a": 3.924, "b": 12.786, "c": 10.319}, "sites": [["Eu", "4c", 0, 0.2494, 0.25], ["Gd", "4a", 0, 0, 0], ["Cu", "4c", 0, 0.5257, 0.25], ["S", "4c", 0, 0.9209, 0.25], ["S", "8f", 0, 0.3605, 0.575]], "relaxed_in": "r²SCAN", "starting_structure": "a calculated one from the Open Quantum Materials Database"}, "values": {"sites": {"Eu": {"isomer_shift_mm_per_s": -12.5, "quadrupole_coupling_mm_per_s": -8.29, "Vzz_1e21_V_per_m2": -6.59, "asymmetry": 0.76, "Vzz_axis": "along a"}}}, "ground_state": {"method": "r²SCAN", "program": "dft", "energy_above_hull_meV_per_atom": 0, "magnetic_order": "antiferromagnetic"}, "notes_on_the_results": {"notes": ["No hyperfine field is given, since in our tests at Eu and Gd its contact part was 3 to 8 times the whole measured field."]}, "run_times": {"this_property": ["r²SCAN single point with electric field gradients (24 atoms, 90 k-points, spin-polarised): 95 s on 16 vCPUs (Intel Xeon)."]}}